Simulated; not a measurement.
{"formula": "C12H12CuN4O4", "space_group": "C2/c", "property": "magnetic ground state among collinear orders", "method": {"name": "r²SCAN+rVV10", "program": "dft", "known_error": "On insulators without a U in our tests, it told rightly whether a magnet has a net moment or is an antiferromagnet in 124 of 135, missed measured ordered moments by 0.4 μB on average, and gave an order to 9 of 22 that really have none. Its competing phases and elements may have used one too. Put on one zero, their energies agreed within 0.13 meV per atom in nine of ten, but about one magnetic run in fifty ended in another state."}, "notes": ["The moments are spins alone, and a site's is that within a sphere whose radius is about 0.4 of its atom's shortest bond.", "A label such as O1 counts that element's sites, in the structure's order.", "r²SCAN binds monovalent Cu in oxides too weakly against divalent Cu and the metal, by about 0.1 eV for each Cu atom in our test against measurement. So it makes Cu₂O unstable against CuO and Cu, though the real one is stable.", "Without a U, the gap in r²SCAN+rVV10 of a compound with moments on an open d shell can be several times too narrow."], "caution": "Some of these results are doubtful; see the notes after them.", "values": {"magnetic_order": "ferromagnetic", "kind_of_order_is_decided_in_this_method": false, "net_moment_μB_per_formula_unit": 1.0, "magnetisation_T": 0.038, "site_moments_μB": {"Cu": 0.67, "O1": 0.06, "N1": 0.05}, "list_of_orders": [{"order": "spins opposed in none of the Cu–Cu pairs at 5.63 Å and all at 7.91 Å", "energy_meV_per_magnetic_atom": -0.1}, {"order": "spins opposed in none of the Cu–Cu pairs at 5.63 Å and half at 7.91 Å", "energy_meV_per_magnetic_atom": 0.0}, {"order": "parallel spins", "energy_meV_per_magnetic_atom": 0}, {"order": "spins opposed in half of the Cu–Cu pairs at 5.63 Å and all at 7.91 Å", "energy_meV_per_magnetic_atom": 1.2}, {"order": "spins opposed in all of the Cu–Cu pairs at 5.63 Å and none at 7.91 Å", "energy_meV_per_magnetic_atom": 2.3}]}, "structure": {"cell": {"a": 13.55, "b": 10.87, "c": 8.394, "beta": 93.74}, "sites": [["Cu", "4e", 0, 0.1727, 0.25], ["C", "8f", 0.0492, 0.3481, 0.0086], ["C", "8f", 0.0473, 0.0245, 0.5479], ["C", "8f", 0.1048, 0.4209, 0.9146], ["C", "8f", 0.1829, 0.311, 0.1901], ["C", "8f", 0.2041, 0.441, 0.9635], ["C", "8f", 0.2432, 0.3871, 0.1012], ["O", "8f", 0.0807, 0.0377, 0.1661], ["O", "8f", 0.0848, 0.1221, 0.502], ["N", "8f", 0.0862, 0.2939, 0.1442], ["N", "8f", 0.2208, 0.2553, 0.3234], ["H", "8f", 0.0282, 0.3303, 0.5225], ["H", "8f", 0.072, 0.4625, 0.8066], ["H", "8f", 0.1821, 0.1907, 0.3798], ["H", "8f", 0.1803, 0.0996, 0.8564], ["H", "8f", 0.2074, 0.2306, 0.6424], ["H", "8f", 0.251, 0.4963, 0.8925]], "relaxed_in": "r²SCAN+rVV10", "starting_structure": "a measured one from the Crystallography Open Database"}, "ground_state": {"method": "r²SCAN+rVV10", "program": "dft", "energy_above_hull_meV_per_atom": 189}, "notes_on_the_results": {"notes": ["By their coarse meshes of k-points, the list's energies can be several meV off.", "Its volume ends 6% smaller than in the measured structure from which it began. The calculation leaves out thermal and zero-point expansion.", "The magnetic order is undecided, since the lowest states are too close to rank with confidence. One of them has opposed spins and no net moment, and the values are for another.", "No state is clearly lower than this one, of those found from ten collinear starts. The list's distances and energies, per Cu, are from rougher runs with fewer k-points, on the structure relaxed from parallel spins. With the full k-points, and relaxed only where that promised a gain, the best other state lies 0.1 meV per Cu lower. That is so slight that parallel spins are shown by convention. In the rougher runs, an opposed order at +2.3 meV per Cu has a gap in r²SCAN+rVV10 that is 0.15 eV wider than parallel spins'. The list leaves out further states, from +1.2 up."]}}